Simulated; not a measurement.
{"material": "amorphous Sb₃₇Ge₁₀Te₅₃", "family": "selector and phase-change alloys", "design": {"base": "Te", "second": "Sb", "second_percent": 37, "third": "Ge", "third_percent": 10, "fourth": null, "fourth_percent": 0}, "nominal_atomic_percent": {"Ge": 10.0, "Sb": 37.0, "Te": 53.0}, "method": "One cell of this glass, which learned potentials quenched from the melt and DFT then relaxed. One cell's values scatter about the glass's. The melts were cooled under a load, which was chosen to bring six trial glasses near their measured densities. So fast a quench leaves more disorder than a real glass has, and the composition may really crystallise or unmix. VASP then calculated the cells in r²SCAN+rVV10 at one k-point, without spin. A cell counts as relaxed if no force is over 0.15 eV/Å. A learned potential proposes how the ions follow a strain or a field, and directions in which it slides are pinned. That can leave one cell's modulus a fifth too high. The moduli are Voigt's averages, an upper bound. Neighbours are counted within 0.4 Å of the sum of their covalent radii but not across four-membered rings, and their means are over the atoms. The mean bond length averages each kind of bond's median. The formation energy is from the elements' crystals and molecules, whose runs had their own cutoff and k-meshes, with no correction. The electrons' responses are plain r²SCAN's. The spectrum is of independent electrons on a finer mesh, with the empty bands raised by HSE06's shift. Tauc's line is fitted where α is 100,000 to 400,000 per cm. The index is at 1550 nm, from that spectrum alone. The index leaves out the defects' absorption, below the Tauc gap or under 0.25 eV in r²SCAN. A nearly gapless cell's index can be a fifth from the others'.", "check_against_measurements": {"summary": "Against measurements on chalcogenide films and glasses, this method's mean error, and its root-mean-square error in a change, were: density 3% low and 4% (32 cases, and 1 with no value); Young's modulus 14% low and 20% (32 cases); index 7% high and 11% (18 cases); dielectric constant κ 4% high and 24% (8 cases, and 2 with no value); Tauc gap 22% low and 29% (27 cases). Over amorphous materials of all sorts, they were 1% high and 2% for 50 bond lengths, and 1% high and 13% for 53 coordination numbers. Between like materials the Tauc gap did no better than predicting no change. There were too few cases to judge dielectric constant κ. No formation energy or thermal conductivity was compared.", "properties": {"density": {"bar": "met", "least_change_taken_as_resolved": "10%"}, "Young's modulus": {"bar": "missed, with an error in a change of 20%, against a bar of 13% and 44% for predicting no change", "least_change_taken_as_resolved": "22%"}, "refractive index": {"bar": "missed, with an error in a change of 11%, against a bar of 3.5% and 22% for predicting no change", "least_change_taken_as_resolved": "13%"}, "mean bond length": {"bar": "missed, with an error in a change of 2.7% among films, against a bar of 2% and 22% for predicting no change", "least_change_taken_as_resolved": "4%"}, "mean coordination number": {"bar": "missed, with an error in a change of 13% (15% among films), against a bar of 10% and 69% for predicting no change", "least_change_taken_as_resolved": "17%"}}, "failed": {"Tauc gap, between like materials": "an error in a change of 29%, against a bar of 9% and 24% for predicting no change"}}, "atoms_in_the_cell": {"Ge": 10, "Sb": 38, "Te": 54}, "density_g_per_cm3": 5.878, "youngs_modulus_gpa": 23.657, "mean_coordination": 2.804, "mean_bond_length_angstrom": 2.86, "formation_energy_ev_per_atom": 0.025, "bulk_modulus_gpa": 20.299, "shear_modulus_gpa": 9.059, "failures": [], "structure_from_the_learned_potential": {"cubic_cell_side_angstrom": 14.961, "positions_angstrom": {"Ge": [[11.596, 2.26, 14.726], [12.841, 8.596, 4.496], [1.113, 6.444, 3.948], [1.714, 6.026, 7.723], [13.404, 14.517, 6.848], [11.792, 10.769, 11.376], [6.085, 10.777, 5.12], [7.453, 7.908, 3.371], [1.359, 13.642, 3.942], [0.166, 12.69, 12.298]], "Sb": [[2.9, 4.608, 1.645], [0.904, 3.575, 6.903], [2.0, 10.477, 1.431], [1.341, 2.756, 13.797], [4.683, 0.887, 1.02], [7.252, 5.108, 3.426], [3.834, 0.856, 8.98], [3.863, 2.3, 4.898], [10.779, 14.647, 14.588], [8.21, 13.315, 11.369], [9.0, 12.163, 7.154], [12.539, 5.692, 1.693], [5.239, 3.662, 0.198], [8.327, 8.878, 12.041], [8.122, 7.694, 8.255], [13.619, 3.794, 8.752], [13.749, 8.393, 8.488], [9.79, 0.776, 12.044], [7.836, 1.743, 6.732], [8.348, 0.145, 1.166], [1.851, 7.972, 13.222], [4.959, 9.849, 9.935], [1.868, 12.118, 7.943], [13.142, 5.992, 12.485], [5.89, 13.573, 4.691], [9.437, 5.251, 13.475], [11.398, 4.332, 5.372], [6.307, 11.326, 0.927], [12.606, 0.199, 2.563], [12.458, 12.437, 5.185], [12.647, 12.519, 9.493], [0.157, 1.918, 11.243], [7.767, 10.259, 9.544], [14.704, 12.267, 1.832], [4.606, 7.085, 12.789], [3.288, 13.988, 14.203], [6.631, 3.226, 10.594], [5.661, 7.304, 6.769]], "Te": [[6.568, 13.945, 7.445], [13.782, 10.284, 12.978], [4.387, 5.375, 3.995], [14.575, 0.664, 4.706], [0.17, 5.296, 14.409], [7.341, 6.452, 10.743], [10.852, 6.739, 3.789], [2.356, 1.687, 2.425], [6.662, 13.674, 14.119], [11.942, 3.381, 12.316], [11.297, 10.453, 3.262], [9.858, 11.581, 13.002], [8.787, 8.8, 1.246], [2.321, 3.235, 9.738], [8.379, 9.365, 5.41], [8.275, 12.605, 2.618], [7.838, 2.608, 13.215], [13.788, 2.39, 1.147], [12.942, 14.323, 11.758], [10.075, 13.838, 9.149], [12.01, 1.777, 7.486], [5.159, 9.264, 3.141], [5.763, 0.572, 11.009], [11.687, 10.577, 7.175], [3.268, 14.375, 5.782], [3.802, 3.872, 12.733], [9.969, 3.941, 1.02], [0.394, 14.092, 14.711], [9.95, 14.133, 5.31], [0.356, 10.535, 9.802], [12.527, 10.799, 0.623], [1.066, 8.014, 6.199], [5.755, 9.816, 12.889], [6.431, 1.691, 3.849], [9.041, 2.639, 9.303], [14.346, 4.444, 4.5], [8.328, 4.732, 6.047], [3.858, 12.401, 10.247], [3.86, 12.632, 1.997], [11.852, 5.791, 7.786], [0.415, 6.503, 9.985], [2.466, 10.782, 13.608], [10.387, 1.721, 3.404], [11.517, 7.313, 14.43], [4.087, 6.25, 8.842], [7.365, 6.67, 14.955], [2.153, 14.904, 11.599], [0.569, 14.637, 8.429], [3.569, 7.399, 0.47], [5.411, 2.959, 7.618], [14.484, 7.979, 2.359], [4.41, 9.871, 6.956], [0.398, 11.431, 5.243], [11.355, 8.398, 10.34]]}}, "structure_relaxed_by_dft": {"cubic_cell_side_angstrom": 15.123, "positions_angstrom": {"Ge": [[11.696, 2.237, 14.896], [13.053, 8.713, 4.51], [1.159, 6.491, 3.989], [1.759, 6.122, 7.829], [13.567, 14.695, 6.947], [11.911, 10.86, 11.496], [6.106, 10.962, 5.23], [7.593, 8.076, 3.487], [1.316, 13.686, 4.017], [0.239, 12.847, 12.489]], "Sb": [[2.344, 4.625, 1.402], [1.03, 3.636, 6.995], [2.063, 10.588, 1.324], [1.261, 2.927, 13.892], [4.679, 1.129, 1.129], [7.559, 5.262, 3.585], [4.121, 0.859, 8.822], [4.086, 2.642, 4.932], [10.852, 14.714, 14.79], [8.316, 13.418, 11.572], [9.137, 12.28, 7.29], [12.699, 5.809, 1.608], [4.889, 3.905, 0.264], [8.491, 8.746, 12.035], [8.153, 7.79, 8.194], [13.845, 3.785, 8.799], [14.041, 8.551, 8.523], [9.78, 0.733, 12.334], [8.0, 1.792, 6.913], [8.304, 15.079, 1.098], [1.943, 8.126, 13.174], [5.022, 10.013, 10.102], [1.905, 12.239, 8.006], [12.979, 6.038, 12.397], [5.882, 13.826, 4.806], [9.461, 5.298, 13.743], [11.598, 4.381, 5.431], [6.286, 11.368, 0.987], [12.85, 0.305, 2.675], [12.495, 12.584, 5.229], [12.802, 12.723, 9.729], [0.237, 1.911, 11.202], [7.863, 10.299, 9.652], [14.886, 12.337, 1.806], [4.694, 7.117, 12.88], [3.369, 14.249, 14.481], [6.748, 3.217, 10.829], [5.592, 7.452, 6.818]], "Te": [[6.583, 14.211, 7.56], [13.936, 10.221, 13.056], [4.742, 5.272, 3.917], [14.802, 0.68, 4.807], [15.1, 5.44, 14.268], [7.447, 6.429, 10.664], [11.073, 6.83, 3.821], [2.367, 1.831, 2.572], [6.659, 13.728, 14.249], [11.872, 3.381, 12.466], [11.503, 10.595, 3.277], [9.954, 11.603, 13.115], [8.818, 8.818, 1.227], [2.403, 3.202, 9.772], [8.454, 9.622, 5.502], [8.228, 12.65, 2.636], [7.818, 2.563, 13.51], [13.923, 2.459, 1.143], [13.1, 14.43, 12.02], [10.189, 13.96, 9.345], [12.183, 1.864, 7.469], [5.237, 9.314, 3.239], [5.824, 0.555, 11.046], [11.76, 10.751, 7.27], [3.244, 14.455, 5.807], [3.744, 3.882, 12.79], [10.132, 3.95, 1.078], [0.439, 14.235, 14.929], [9.939, 14.218, 5.378], [0.35, 10.715, 9.933], [12.81, 10.8, 0.556], [1.095, 8.139, 6.322], [5.935, 9.741, 13.016], [6.556, 1.652, 4.018], [9.17, 2.7, 9.492], [14.593, 4.472, 4.543], [8.591, 4.82, 6.242], [3.978, 12.599, 10.376], [3.839, 12.72, 2.044], [12.124, 5.851, 7.858], [0.37, 6.57, 10.063], [2.607, 10.94, 13.672], [10.586, 1.748, 3.434], [11.543, 7.387, 14.516], [4.141, 6.362, 8.952], [7.363, 6.624, 0.24], [2.123, 15.009, 11.818], [0.63, 14.784, 8.522], [3.465, 7.351, 0.325], [5.625, 3.114, 7.77], [14.684, 8.013, 2.367], [4.447, 10.038, 7.111], [0.297, 11.606, 5.473], [11.427, 8.57, 10.337]]}}, "run_times": ["melt and quench on a learned NEP in LAMMPS, and an anneal on PET-MAD-S 1.6, 6 runs (98 to 102 atoms): 1,054 to 1,480 s each on 4 vCPUs (AMD EPYC).", "r²SCAN+rVV10 relaxation in VASP, 6 runs (98 to 102 atoms): 763 to 1,452 s each on 16 vCPUs (AMD EPYC, Intel Xeon).", "a step, with no result, 4 runs: 76 to 20,633 s each on 16 vCPUs (AMD EPYC, Intel Xeon).", "r²SCAN+rVV10 elastic constants in VASP, 6 runs (98 to 102 atoms): 1,196 to 2,153 s each on 16 vCPUs (AMD EPYC, Intel Xeon).", "HSE06 levels in VASP, 4 runs (98 to 102 atoms): 171 to 269 s each on 16 vCPUs (AMD EPYC).", "r²SCAN optical spectrum in VASP, 4 runs (98 to 102 atoms): 430 to 812 s each on 16 vCPUs (AMD EPYC, Intel Xeon)."]}